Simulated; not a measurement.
{"formula": "Ba4P", "space_group": "Fdd2", "property": "electric field gradients and quadrupole couplings", "method": {"name": "r²SCAN+rVV10", "program": "dft", "known_error": "In our tests on 74 crystals, none a known magnet or with a U, 83 quadrupole couplings lay typically 10% from the measured ones, but small ones can be far off, and in four salts with nearly degenerate d orbitals Fe's Mössbauer splittings were mostly 1.6 to 3 times too large."}, "notes": ["The gradients are for atoms at rest. Vzz is the tensor's principal value of largest size. A coupling is the size of eQVzz/h, for the isotope's tabulated quadrupole moment Q (Stone, IAEA, INDC(NDS)-0833, 2021). A site's number counts its element's sites in the structure's order.", "The gradients are those of the magnetic state, whose order, uneven filling of the orbitals or slight distortion can give a site a gradient or an asymmetry that the structure's symmetry forbids. Where it makes a site's atoms differ, the largest is given. An NQR line leaves out the hyperfine field of that order, which would split it."], "caution": "Some of these results are doubtful; see the notes after them.", "structure": {"cell": {"a": 15.191, "b": 15.409, "c": 9.171}, "sites": [["Ba", "16b", 0.1228, 0.0892, 0], ["Ba", "16b", 0.1184, 0.0882, 0.4862], ["P", "8a", 0, 0, 0.2279]], "relaxed_in": "r²SCAN+rVV10", "starting_structure": "a calculated one from the Alexandria database"}, "values": {"sites": {"Ba1": {"Vzz_1e21_V_per_m2": -12.1, "asymmetry": 0.63, "Vzz_axis": "towards a neighbouring P", "isotope": "137Ba", "quadrupole_coupling_size_MHz": 69.1, "highest_NQR_line_MHz": 36.7}, "Ba2": {"Vzz_1e21_V_per_m2": -14.5, "asymmetry": 0.17, "Vzz_axis": "at 27° to its shortest bond (to P)", "isotope": "137Ba", "quadrupole_coupling_size_MHz": 82.8, "highest_NQR_line_MHz": 41.6}, "P": {"Vzz_1e21_V_per_m2": -0.72, "asymmetry": 0.45}}}, "ground_state": {"method": "r²SCAN+rVV10", "program": "dft", "energy_above_hull_meV_per_atom": 43, "magnetic_order": "ferromagnetic", "kind_of_order_is_decided_in_this_method": false}, "notes_on_the_results": {"notes": ["At P, a coarser mesh of k-points may change the gradient by up to a quarter, or by 0.04 × 10²¹ V/m² where it is small.", "The remaining notes are on the crystal's structure and ground state.", "DFT often gives a metal weak moments that the real one lacks, so this one's may not be real."]}, "run_times": {"this_property": ["r²SCAN+rVV10 single point with electric field gradients, 2 runs (10 atoms, spin-polarised): 12 min (7×7×7 k-mesh) and 41 min (768 k-points) on 16 vCPUs (AMD EPYC)."]}}